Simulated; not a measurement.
{"formula": "Pd5Ge", "space_group": "C2/m", "property": "electric field gradients and quadrupole couplings", "method": {"name": "r²SCAN", "program": "our DFT code", "known_error": "In our tests on 74 crystals, 83 quadrupole couplings of various elements lay typically 10% from the measured ones, and within 25% four times in five, though small ones can be far off."}, "notes": ["The gradients are for atoms at rest. Vzz is the tensor's principal value of largest size. A coupling is the size of eQVzz/h, for the isotope's tabulated quadrupole moment Q (Stone, IAEA, INDC(NDS)-0833, 2021). A site's number counts its element's sites in the structure's order."], "caution": "Some of these results are doubtful; see the notes after them.", "structure": {"cell": {"a": 9.028, "b": 4.262, "c": 5.405, "beta": 120.54}, "sites": [["Pd", "2a", 0, 0, 0], ["Pd", "4i", 0.309, 0, 0.6758], ["Pd", "4i", 0.3573, 0, 0.2085], ["Ge", "2c", 0, 0, 0.5]], "relaxed_in": "r²SCAN", "starting_structure": "a calculated one from the Open Quantum Materials Database"}, "values": {"sites": {"Pd1": {"Vzz_1e21_V_per_m2": 4.68, "asymmetry": 0.1, "isotope": "105Pd", "quadrupole_coupling_size_MHz": 74.7, "highest_NQR_line_MHz": 22.4}, "Pd2": {"Vzz_1e21_V_per_m2": 3.53, "asymmetry": 0.22, "isotope": "105Pd", "quadrupole_coupling_size_MHz": 56.4, "highest_NQR_line_MHz": 16.8}, "Pd3": {"Vzz_1e21_V_per_m2": -3.22, "asymmetry": 0.74, "isotope": "105Pd", "quadrupole_coupling_size_MHz": 51.4, "highest_NQR_line_MHz": 14.2}, "Ge": {"Vzz_1e21_V_per_m2": -6.35, "asymmetry": 0.88, "Vzz_axis": "at 14° to its shortest bond (to Pd)", "isotope": "73Ge", "quadrupole_coupling_size_MHz": 30.1, "highest_NQR_line_MHz": 4.69}}}, "ground_state": {"method": "r²SCAN", "program": "our DFT code", "energy_above_hull_meV_per_atom": 38, "magnetic_order": "none"}, "notes_on_the_results": {"notes": ["By Löwdin's projections, Ge's p orbital along the axis of Vzz holds 0.92 electrons, and the two across it 0.88 each on average. These counts move charge from anions to cations, so they compare only between sites with like neighbours, and to about 0.03 electron. In our tests an imbalance of under 0.2 electron followed the gradient poorly.", "The gradient at Pd1, Pd2 and Pd3 is what is left of large parts that cancel. In our repeats of gradients over 0.3 × 10²¹ V/m² that passed our other checks, our DFT code's and VASP's sizes differed by over a quarter at 3 of 36 sites of Pd and 12 of 55 of Pt.", "At Pd1, Pd2 and Pd3, a coarser mesh of k-points may change the gradient by up to a quarter, or by 0.04 × 10²¹ V/m² where it is small.", "Where the asymmetry is near 1, Vzz's sign and axis say little.", "The remaining notes are on the crystal's structure and ground state.", "The crystal's relaxation moved far from the starting structure.", "The crystal lies 38 meV per atom above another structure of this formula, one from the Materials Project in space group C2/m too but with its atoms arranged differently."]}, "run_times": {"this_property": ["Our DFT code, r²SCAN single point with electric field gradients, 2 runs (6 atoms): 17 s (2,160 k-points) and 31 s (4,500 k-points) on 16 vCPUs (AMD EPYC).", "Our DFT code, r²SCAN single point (6 atoms, 972 k-points): 41 s on 4 vCPUs (AMD EPYC).", "Together these used 16 vCPU-minutes."]}}